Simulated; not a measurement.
{"formula": "Pb", "space_group": "Fm-3m", "property": "relaxed structure and ground state", "method": {"name": "LAK", "program": "VASP 6.6.1", "in_general": "The crystal is relaxed with density functional theory in VASP, a plane-wave PAW code, using LAK, a meta-GGA functional, with spin. DFT starts from a learned potential's guess (PET-MAD or PET-OMat) where that lies near the starting structure, and from the starting structure too where the guess goes far. A few collinear magnetic orders are tried wherever a moment survives, and the relaxation keeps the starting symmetry unless such an order lowers it. All this is at 0 K, for perfectly ordered crystals, without zero-point energy, spin–orbit coupling, a Hubbard U or long-range dispersion forces. VASP gives the energies, forces and stresses, and our own optimiser moves the atoms and the cell, with the stress corrected for the finite cutoff."}, "structure": {"cell": {"a": 5.204}, "sites": [["Pb", "4a", 0, 0, 0]], "relaxed_in": "LAK", "starting_structure": "a measured one from the Crystallography Open Database", "before_relaxation": {"space_group": "Fm-3m", "cell": {"a": 4.95}, "sites": [["Pb", "4a", 0, 0, 0]]}}, "values": {"volume_Å3_per_atom": 35.23, "density_g_per_cm3": 9.77, "formation_energy_eV_per_atom": 0.0, "band_gap_eV": 0.0, "magnetic_order": "none"}, "measured": ["Measured at an unlisted temperature: a = 4.950 Å (Bouad et al., Journal of Solid State Chemistry 173, 189, 2003; COD 1531228). The relaxed volume is 16.2% larger."], "notes_on_the_results": {"notes": ["Relaxed Pb: space group Fm-3m, 1 atom in the primitive cell, 35.23 Å³ per atom, 9.77 g/cm³", "Neighbours: Pb has 12 Pb at 3.68 Å [cuboctahedron].", "Formation energy: 0.000 eV per atom, from fcc Pb (space group Fm-3m).", "Magnetism: no moments survive from a start with parallel spins. The first, coarse run had moments, which died in the relaxation.", "Band gap (LAK): none, so it is a metal. The density of states at the Fermi level, averaged over about 0.1 eV, is 0.55 per eV per atom."]}, "run_times": {"this_calculation": ["VASP, LAK single point (1 atom, 5×5×5 k-mesh, spin-polarised, light settings): 22 s on 4 vCPUs (AMD EPYC).", "The learned potential PET-OMat, finite-difference Hessian to precondition DFT's relaxation, 3 runs (1 atom): 9 to 11 s each on 4 vCPUs (AMD EPYC), summing to 30 s.", "VASP, LAK relaxation, 3 runs (1 atom): from 95 s (15×15×15 k-mesh, 3 steps) to 3.0 min (11×11×11 k-mesh, spin-polarised, 5 steps) on 4 vCPUs (AMD EPYC), summing to 7.3 min.", "VASP, LAK single point with band energies (1 atom, 11×11×11 k-mesh, bands at 108 k-points): 44 s on 4 vCPUs (AMD EPYC).", "Together these used 36 vCPU-minutes."]}}